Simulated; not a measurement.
{"formula": "Cs2NaRhH6", "space_group": "P-3m1", "property": "spin–orbit splittings at the band edges", "method": {"name": "r²SCAN with spin–orbit coupling", "program": "dft", "known_error": "In our tests on 11 semiconductors with no atom heavier than tellurium, r²SCAN's split-off energies were typically 5% under the measured ones (in Carrier and Wei, arXiv:cond-mat/0403409), while its gaps are usually too narrow, and its spin splittings have had only one test against measurement (Sakano et al., arXiv:1205.3005)."}, "notes": ["The bands, and so the gap, were made self-consistent with spin–orbit coupling, with no atom moved.", "The crystal has an inversion, which with time reversal keeps every level twofold, so no band's spins are split.", "The remaining notes are on the crystal's structure and ground state.", "The gap in r²SCAN is typically 20 to 30% too narrow, by our tests."], "values": {"r²SCAN_gap_without_the_coupling_eV": 3.27, "r²SCAN_gap_with_the_coupling_eV": 3.17, "valence_top_at": "A", "conduction_bottom_at": "M", "valence_spin_splitting_meV": 0, "valence_spin_splitting_coefficient_α_eV_Å": 0, "conduction_spin_splitting_meV": 0, "conduction_spin_splitting_coefficient_α_eV_Å": 0}, "structure": {"cell": {"a": 6.345, "c": 5.561}, "sites": [["Cs", "2d", "1/3", "2/3", 0.2931], ["Na", "1a", 0, 0, 0], ["Rh", "1b", 0, 0, 0.5], ["H", "6i", 0.1259, 0.8741, 0.6701]], "relaxed_in": "r²SCAN", "starting_structure": "a calculated one from the Alexandria database"}, "ground_state": {"method": "r²SCAN", "program": "dft", "energy_above_hull_meV_per_atom": 0, "magnetic_order": "none"}, "notes_on_the_results": {"notes": ["Without the coupling, the valence edge at Γ has three levels within 257 meV. With it, the second pair of levels there lies 158 meV lower than the first, and the third 372 meV lower. The closest fit to one threefold level has a split-off energy of 198 meV, with the reverse of the coupling's sign in p orbitals. That doesn't count as a value, since unrelated levels can fit an energy so far under their spread by chance.", "Without the coupling, the conduction edge isn't a threefold level that lies clear of the other bands, so it gets no split-off energy."]}, "run_times": {"this_property": ["r²SCAN+SOC single point with band energies (10 atoms, 4×4×4 k-mesh, with a search for the band edges over many further k-points): 4 s on 16 vCPUs (AMD EPYC)."]}}